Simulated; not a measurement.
{"material": "amorphous SiO₂/largely crystalline HfO₂ with an oxide layer of Dy, at 3.6×10¹⁴ cations/cm²", "family": "thinner and thicker dipole layers between amorphous silica and largely crystalline hafnia", "design": {"dopant": "Dy", "codopant": null, "share": 50, "cations": 4}, "added_cations_1e14_per_cm2": {"Dy": 3.63}, "method": "Learned potentials made this structure. NEP89 quenched the two films, and PET-MAD relaxed them, and then, with every mass set to 25 u, melted the middle of the stack at 5000 K, held it at 3200 K for 4.5 ps, cooled it to 1400 K in 9 ps and then to 100 K, and relaxed it. r²SCAN in our DFT code at 500 eV (PAW, Γ point, dipole correction) then relaxed it for up to 12 steps, towards 0.12 eV/Å. Atoms tagged 0 stayed where the potentials put them, and those tagged 2 moved as one body. The undoped stacks' and crystalline oxides' values were calculated beforehand in our DFT code, with the same PAW files. A threshold shift is the vacuum step of a blank, which is the same stack with a layer of HfO₂, less this stack's. The learned potential is poor for open 4f shells, so it melted Y in place of Dy, and only the DFT relaxation tells the two apart. There Dy is trivalent, with its 4f electrons held in the core, so their levels are left out of the gap. The blank's layer has as many cations as this one. What HSE06 adds to the blank is taken from a blank with eight. No cell was tested for whether bonds still join the silica to the hafnia.", "check_against_measurements": "At this dose the method failed its check. With La, Al and Y, mean shifts from the blank were 0.165 V off, where predicting no shift gives 0.166, though the three came out in the measured order. From the stack with no layer, which wasn't the check's zero, they were 0.05 V off. The measured values were interpolated or scaled from other doses, and the other elements and quantities are unchecked at this one. Measured with Dy alone, in other stacks: about −0.25 V from a 1 nm cap, of which an unknown share reached the interface (Van Elshocht et al., Journal of Vacuum Science and Technology B 27, 209, 2009).", "limits": "There is no silicon channel, gate metal or fixed charge, and the layer was put at the interface by hand. The potentials have no explicit long-range electrostatics. PET-MAD's energies favour large dipoles more than r²SCAN's do, so it probably exaggerates differences between layers. The slab's free faces can set its gap. The melt's height is fixed by an assumed volume for each oxide, which the added thickness mostly repeats.", "note": "This is one small glass. Its step scatters from glass to glass by 0.6 to 1.2 V, depending on the layer, so only the mean of many is a prediction. A state's shares are as our DFT code divides it among the atoms, and another division would give other shares.", "caution": "Some of these results are doubtful; see the notes after them.", "zero_of_the_shifts": "The blank only adds HfO₂ to HfO₂, which should shift nothing, yet its vacuum step lies 0.21 ± 0.05 V from that of the stack with no layer, for an unknown cause. So the zero of these shifts is unsure by about that much, and those from the blank were mostly more negative than the measured ones. This layer's mean shift is negative from the blank and positive from the stack with no layer, so the calculation doesn't show which way it moves a threshold.", "threshold_shift_of_all_cells_V": {"mean": -0.096, "standard_error": 0.072, "cells": 127, "mean_from_the_stack_with_no_layer": 0.116}, "r2SCAN": {"vacuum_step_hafnia_less_silica_eV": -2.237, "slab_gap_eV": 3.74, "highest_filled_state_shares": {"O": 0.95, "Si": 0.03, "Hf": 0.0, "Dy": 0.01}, "lowest_empty_state_shares": {"O": 0.39, "Si": 0.0, "Hf": 0.61, "Dy": 0.0}, "threshold_shift_V": 0.535, "largest_force_left_eV_per_angstrom": 0.114, "dopants": {"Dy": {"effective_coordination_number": 5.26, "oxygen_bond_angstrom": 2.233, "share_of_its_oxygens_on_Si": 0.63, "share_of_its_oxygens_on_Hf": 0.58}}, "Si_O_Si_bridges": 43, "oxygens_on_one_Si": 10, "O_O_bonds": 0}, "structure_from_the_learned_potentials": {"cell_angstrom": [10.5, 10.5, 27.0], "elements": "O Si Si O O Si Si O O Si O O Si O O O O O Si O O O O O O O O O Si O O Si O O O Si Si O O O Si O O O Si O O Si O O Si Si Si O Si O O O O Si O O Si Si Si O Si Si O O O O O O Hf O Hf Hf O O O O Hf Hf O Hf O O O O O O Hf Hf O O Hf Hf O O Hf O O Hf Hf O O O O Hf Hf O O Hf O O Hf O O O O O Hf O O Hf O Hf O Hf O O O O Hf O O O Hf O O O O Hf O Dy O Dy O O Dy Dy O O", "tags": "0111010000010110100011110101010100000000111101111010001110010101110110011122112221212211122212112211221222211112112111221212121112222212112211211111111111", "positions_angstrom": [[0.079, 10.281, 7.365], [8.66, 3.598, 12.571], [7.377, 5.782, 10.532], [0.668, 3.456, 9.474], [1.404, 2.57, 7.161], [6.993, 3.397, 8.816], [5.028, 10.358, 6.729], [2.867, 2.865, 5.051], [10.083, 4.404, 7.384], [9.795, 4.608, 5.773], [2.537, 8.238, 8.133], [1.77, 2.168, 12.652], [1.362, 2.436, 5.54], [6.768, 0.313, 14.681], [4.168, 0.664, 10.326], [9.0, 10.304, 5.206], [8.502, 6.946, 10.279], [5.268, 10.115, 8.308], [1.043, 3.939, 7.961], [8.203, 4.44, 5.422], [8.637, 9.326, 9.182], [5.974, 6.428, 11.04], [9.661, 2.741, 11.554], [0.339, 8.481, 9.914], [4.459, 1.349, 6.426], [9.101, 8.977, 11.899], [0.972, 0.906, 5.149], [4.553, 8.37, 10.015], [0.024, 10.211, 5.727], [1.851, 4.765, 12.261], [4.045, 9.175, 6.196], [4.854, 2.026, 10.915], [6.815, 3.069, 7.205], [0.403, 8.743, 5.206], [2.076, 5.134, 7.566], [9.358, 0.05, 8.417], [3.682, 5.298, 7.788], [0.218, 3.483, 5.012], [10.279, 6.094, 5.323], [7.656, 1.917, 5.086], [4.516, 6.81, 10.438], [0.592, 6.848, 12.212], [7.942, 4.759, 11.65], [3.843, 3.228, 11.411], [0.621, 7.326, 5.946], [4.118, 5.651, 9.319], [5.531, 1.555, 12.3], [5.166, 9.89, 9.914], [6.491, 10.009, 10.8], [2.228, 7.192, 5.736], [9.859, 8.899, 13.416], [4.264, 2.882, 5.897], [7.805, 0.562, 5.951], [8.265, 0.832, 7.496], [9.865, 2.572, 9.962], [5.882, 2.652, 9.769], [7.006, 5.0, 9.141], [6.435, 10.212, 5.947], [4.238, 3.925, 7.154], [1.796, 6.206, 11.396], [4.31, 6.599, 7.034], [1.483, 6.289, 9.781], [3.308, 7.849, 6.744], [2.732, 3.416, 12.598], [1.174, 7.607, 8.832], [10.01, 0.999, 9.58], [7.058, 3.302, 5.634], [9.261, 8.374, 10.357], [3.335, 6.72, 11.56], [5.545, 3.432, 5.017], [0.199, 7.421, 7.531], [8.48, 2.966, 9.251], [9.693, 7.308, 18.192], [7.231, 8.661, 16.676], [4.197, 3.86, 20.462], [0.315, 3.863, 21.936], [5.773, 9.323, 17.864], [0.549, 9.189, 17.888], [5.612, 5.615, 19.979], [3.083, 5.61, 20.174], [2.757, 0.358, 21.984], [1.682, 3.796, 17.541], [6.861, 2.109, 21.562], [0.602, 5.538, 17.796], [8.334, 5.61, 20.174], [6.862, 9.108, 21.562], [1.924, 9.025, 16.345], [9.217, 10.312, 14.034], [4.136, 2.207, 16.469], [8.006, 7.358, 21.986], [5.566, 3.863, 21.934], [5.61, 2.113, 19.976], [3.199, 4.055, 16.22], [1.612, 9.107, 21.564], [7.031, 3.844, 18.293], [1.808, 7.235, 18.184], [1.611, 5.609, 21.564], [4.198, 7.36, 20.463], [0.921, 9.123, 13.439], [9.356, 7.571, 14.322], [1.611, 2.109, 21.562], [0.316, 0.362, 21.935], [6.89, 0.569, 17.552], [9.449, 3.86, 20.462], [9.448, 7.361, 20.462], [0.315, 7.364, 21.938], [0.361, 2.114, 19.978], [7.675, 2.508, 13.187], [9.185, 2.046, 16.386], [8.728, 7.383, 16.337], [3.16, 7.42, 16.751], [3.084, 9.109, 20.174], [9.701, 9.221, 16.372], [5.733, 5.498, 17.897], [8.007, 0.358, 21.985], [9.724, 3.87, 18.27], [8.264, 0.198, 15.997], [4.412, 3.95, 18.257], [2.756, 7.356, 21.986], [3.083, 2.111, 20.173], [1.384, 1.5, 16.029], [8.333, 9.11, 20.174], [3.097, 0.314, 16.613], [2.757, 3.859, 21.988], [1.717, 0.358, 18.203], [9.447, 0.36, 20.461], [9.698, 0.331, 18.347], [5.731, 2.249, 17.817], [9.48, 4.288, 13.772], [4.197, 0.36, 20.461], [5.565, 0.364, 21.935], [0.362, 5.614, 19.98], [8.334, 2.111, 20.172], [5.565, 7.363, 21.937], [0.365, 1.95, 17.738], [0.362, 9.113, 19.978], [6.569, 2.982, 16.026], [4.392, 5.685, 16.342], [6.862, 5.609, 21.564], [5.612, 9.113, 19.979], [4.727, 7.346, 18.301], [7.3, 5.874, 16.685], [8.007, 3.859, 21.986], [8.284, 3.919, 16.681], [4.392, 9.088, 16.48], [7.503, 0.416, 12.494], [4.473, 0.426, 18.315], [1.409, 0.625, 13.981], [3.378, 3.656, 14.164], [9.784, 5.503, 16.225], [5.286, 1.895, 14.402], [0.369, 5.81, 14.061], [3.478, 0.491, 14.636], [1.902, 5.858, 15.916]]}, "structure_after_r2SCAN": {"cell_angstrom": [10.5, 10.5, 27.0], "elements": "O Si Si O O Si Si O O Si O O Si O O O O O Si O O O O O O O O O Si O O Si O O O Si Si O O O Si O O O Si O O Si O O Si Si Si O Si O O O O Si O O Si Si Si O Si Si O O O O O O Hf O Hf Hf O O O O Hf Hf O Hf O O O O O O Hf Hf O O Hf Hf O O Hf O O Hf Hf O O O O Hf Hf O O Hf O O Hf O O O O O Hf O O Hf O Hf O Hf O O O O Hf O O O Hf O O O O Hf O Dy O Dy O O Dy Dy O O", "tags": "0111010000010110100011110101010100000000111101111010001110010101110110011122112221212211122212112211221222211112112111221212121112222212112211211111111111", "positions_angstrom": [[0.079, 10.281, 7.365], [8.597, 3.631, 12.549], [7.353, 5.791, 10.495], [0.668, 3.45, 9.473], [1.404, 2.57, 7.161], [6.994, 3.385, 8.787], [5.028, 10.358, 6.729], [2.867, 2.865, 5.051], [10.083, 4.404, 7.384], [9.795, 4.608, 5.773], [2.537, 8.238, 8.133], [1.758, 2.174, 12.38], [1.362, 2.436, 5.54], [6.912, 0.357, 14.45], [4.096, 0.597, 10.26], [9.0, 10.304, 5.206], [8.494, 6.908, 10.164], [5.268, 10.115, 8.308], [1.043, 3.939, 7.961], [8.203, 4.44, 5.422], [8.611, 9.297, 9.094], [5.968, 6.451, 11.03], [9.681, 2.853, 11.571], [0.328, 8.49, 9.869], [4.459, 1.349, 6.426], [9.066, 8.959, 11.75], [0.972, 0.906, 5.149], [4.473, 8.33, 9.969], [0.024, 10.211, 5.727], [1.83, 4.736, 12.113], [4.045, 9.175, 6.196], [4.828, 1.976, 10.734], [6.815, 3.069, 7.205], [0.403, 8.743, 5.206], [2.076, 5.134, 7.566], [9.358, 0.05, 8.417], [3.682, 5.298, 7.788], [0.218, 3.483, 5.012], [10.279, 6.094, 5.323], [7.656, 1.917, 5.086], [4.499, 6.79, 10.423], [0.543, 6.801, 12.064], [7.932, 4.833, 11.664], [3.849, 3.211, 11.194], [0.621, 7.326, 5.946], [4.113, 5.623, 9.324], [5.602, 1.527, 12.054], [5.111, 9.829, 9.882], [6.445, 9.879, 10.75], [2.228, 7.192, 5.736], [9.982, 8.931, 13.157], [4.264, 2.882, 5.897], [7.805, 0.562, 5.951], [8.265, 0.832, 7.496], [9.864, 2.591, 9.981], [5.851, 2.571, 9.604], [6.956, 4.976, 9.143], [6.435, 10.212, 5.947], [4.238, 3.925, 7.154], [1.796, 6.194, 11.298], [4.31, 6.599, 7.034], [1.501, 6.293, 9.704], [3.308, 7.849, 6.744], [2.753, 3.394, 12.383], [1.179, 7.625, 8.801], [9.946, 0.992, 9.634], [7.058, 3.302, 5.634], [9.241, 8.334, 10.238], [3.322, 6.7, 11.554], [5.545, 3.432, 5.017], [0.199, 7.421, 7.531], [8.471, 2.984, 9.285], [9.932, 7.448, 17.867], [7.476, 8.821, 16.389], [4.431, 3.994, 20.071], [0.549, 3.997, 21.546], [5.963, 9.459, 17.492], [0.794, 9.315, 17.508], [5.846, 5.749, 19.589], [3.317, 5.744, 19.783], [2.991, 0.493, 21.594], [1.898, 3.907, 17.223], [7.094, 2.243, 21.172], [0.841, 5.663, 17.46], [8.568, 5.744, 19.784], [7.095, 9.242, 21.172], [2.14, 9.169, 15.939], [9.378, 10.37, 13.765], [4.358, 2.321, 16.131], [8.24, 7.492, 21.596], [5.8, 3.997, 21.544], [5.844, 2.247, 19.586], [3.396, 4.15, 15.902], [1.846, 9.241, 21.173], [7.253, 3.989, 17.886], [2.055, 7.381, 17.789], [1.845, 5.743, 21.174], [4.432, 7.494, 20.073], [1.038, 9.142, 13.031], [9.509, 7.613, 14.074], [1.845, 2.243, 21.172], [0.55, 0.497, 21.545], [7.1, 0.711, 17.234], [9.683, 3.994, 20.072], [9.682, 7.495, 20.072], [0.549, 7.498, 21.548], [0.595, 2.248, 19.588], [7.598, 2.511, 13.033], [9.377, 2.159, 16.035], [8.925, 7.506, 16.052], [3.381, 7.545, 16.336], [3.318, 9.243, 19.784], [9.945, 9.322, 16.022], [5.953, 5.62, 17.495], [8.241, 0.492, 21.594], [9.938, 3.999, 17.878], [8.477, 0.288, 15.71], [4.622, 4.085, 17.881], [2.99, 7.491, 21.596], [3.317, 2.246, 19.783], [1.587, 1.643, 15.666], [8.567, 9.244, 19.784], [3.322, 0.45, 16.259], [2.991, 3.993, 21.597], [1.931, 0.492, 17.833], [9.681, 0.495, 20.071], [9.905, 0.451, 17.955], [5.98, 2.394, 17.45], [9.28, 4.296, 13.886], [4.43, 0.494, 20.071], [5.799, 0.498, 21.544], [0.596, 5.748, 19.589], [8.568, 2.245, 19.782], [5.799, 7.497, 21.547], [0.563, 2.087, 17.359], [0.596, 9.247, 19.588], [6.756, 3.152, 15.653], [4.591, 5.791, 15.956], [7.096, 5.743, 21.173], [5.846, 9.247, 19.589], [4.939, 7.476, 17.906], [7.501, 6.019, 16.286], [8.241, 3.993, 21.596], [8.521, 4.048, 16.204], [4.609, 9.214, 16.096], [7.558, 0.381, 12.294], [4.684, 0.553, 17.949], [1.619, 0.58, 13.69], [3.476, 3.669, 13.875], [10.002, 5.668, 15.946], [5.501, 2.025, 14.107], [0.419, 5.733, 13.877], [3.68, 0.597, 14.298], [2.082, 5.939, 15.568]]}, "notes_on_the_results": {"known_limit": "Where our DFT code holds a lanthanide's 4f shell in the core, it uses pslibrary's PAW files with an added f projector. That projector was set by agreement with VASP, so a repeat in VASP isn't wholly independent. "}, "run_times": ["melt and quench of 2 cells with the learned potential PET-MAD, 64 runs (154 atoms): 2,453 to 8,651 s each on 4 vCPUs (AMD EPYC, Intel Xeon).", "r²SCAN relaxation in our DFT code, 128 runs (154 atoms): 119 to 1,497 s each on 16 vCPUs (AMD EPYC, Intel Xeon).", "HSE06 single point in our DFT code, 4 runs (154 atoms): 420 to 805 s each on 16 vCPUs (AMD EPYC, Intel Xeon)."]}